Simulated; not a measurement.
{"property": "energy of a planar fault", "host": "CdS", "host_structure": "wurtzite", "fault": "I1 stacking fault on (0 0 0 1)", "condition": "+2% of biaxial strain", "series": ["The I1 stacking fault on (0 0 0 1) in wurtzite CdS, by biaxial strain"], "definition": "The energy is the excess over the perfect crystal, for each unit of the fault's area. The strain lies in the fault's plane, and the crystal is free along the normal.", "method": "r²SCAN, with plane waves and PAW, in a periodic cell of 30 atoms with no vacuum, and one fault in its 50 Å. The stacking defines the structure, so none was searched for. The atoms and the cell relaxed along the normal, keeping the threefold symmetry. The plane waves faded out smoothly about a cutoff of 390 eV, with Gaussian smearing of 0.01 eV, and energies are taken to zero width. It was relaxed on 6×6×1 k-points, and its energy is on 11×11×1 (generalised). The DFT code's search for lower electronic states ran on each final structure, and included magnetic ones. HSE06, PBEsol and LDA repeated it as single points on r²SCAN's structures, at 300, 300 and 300 eV. The structures were scaled by 0.991 for PBEsol and 0.979 for LDA, which brings the pure host to that functional's own volume. HSE06 took the coarser mesh, and its energies add r²SCAN's change from that to the finer one. TASK gave band edges alone. There is no spin–orbit coupling, and no vibration or temperature. Neighbours are listed out to 3.10 Å, or to 1.22 times the nearest one's distance if that is more.", "known_errors": "Against measured intrinsic, I2 and single Shockley faults in 20 semiconductors, the median error was 10% (6 mJ/m²) in r²SCAN, 11% in HSE06, 18% in PBEsol and 29% in LDA. r²SCAN missed by a factor of 1.7 to 4.6 in ZnO, where it was low, and in GaN, InN, BeO, ZnS and ZnSe, where it was high. Other stackings' energies weren't checked. Cells half as long again moved 14 faults' energies by 1.2 mJ/m² (0.5%) on average, and at most by 9 (2.5%). The effect of strain or of carriers hasn't been checked against measurements.", "fault_energy_mJ_per_m2": {"r2SCAN": 9.3, "HSE06": 9.0, "PBEsol": 6.3, "LDA": 4.3}, "agreement": "The methods agree on the sign. They span 5, or 69% of their mean size.", "band_edges": {"about": "These are one-electron levels of the repeated cell, with no exciton. Each shift is from the perfect crystal's edge, aligned by the atoms' potentials midway between faults, and a narrowing over the gap means that the bands overlap. r²SCAN looked for the edges at the crystal's valleys and along lines of the plane's zone, and the other functionals took its best k-points, which are in the cell's first two reciprocal vectors. A share is a level's within 6 Å of a fault's middle, where 27% of the atoms lie. A level that the fault binds weakly or repels depends on the faults' spacing, and on the field that their steps of potential leave between them. A shift away from the gap comes from the repetition, and a lone fault has none. Against 12 measured falls of an exciton's energy at stacking faults, HSE06's narrowing had a median error of 23% (0.03 eV). It was within 15% for six of seven faults in 4H-SiC and 78% too large for the (4,1) fault, and 31 to 52% too small in GaN, ZnO and GaAs. Other boundaries' levels weren't checked. Cells half as long again moved five narrowings by 0.02 eV (14%) on average, and more than doubled 3C-SiC's, which is polar.", "HSE06": {"perfect_gap_eV": 2.121, "narrowing_eV": 0.016, "last_filled_level": {"shift_eV": 0.005, "share_near_a_fault": 0.28, "k_in_the_plane": [0.0, 0.0]}, "first_empty_level": {"shift_eV": -0.011, "share_near_a_fault": 0.3, "k_in_the_plane": [0.0, 0.0]}}, "r2SCAN": {"perfect_gap_eV": 1.575, "narrowing_eV": 0.016, "last_filled_level": {"shift_eV": 0.005, "share_near_a_fault": 0.28, "k_in_the_plane": [0.0, 0.0]}, "first_empty_level": {"shift_eV": -0.011, "share_near_a_fault": 0.3, "k_in_the_plane": [0.0, 0.0]}}, "TASK": {"perfect_gap_eV": 2.704, "narrowing_eV": 0.021, "last_filled_level": {"shift_eV": 0.005, "share_near_a_fault": 0.28, "k_in_the_plane": [0.0, 0.0]}, "first_empty_level": {"shift_eV": -0.016, "share_near_a_fault": 0.33, "k_in_the_plane": [0.0, 0.0]}}, "agreement_on_the_narrowing": "The methods agree on the sign. They span 0.005, or 28% of their mean size."}, "rise_in_an_electron's_potential_energy_across_the_fault_towards_the_cation_face_eV": {"r2SCAN": -0.064, "HSE06": -0.066, "PBEsol": -0.056, "LDA": -0.052}, "at_the_fault_r2SCAN": {"energy_for_each_cell_of_the_plane_meV": 9.1, "area_of_that_cell_ang2": 15.62, "on_the_coarser_mesh_mJ_per_m2": 9.4, "expansion_along_the_normal_ang": 0.013, "layers_by_cubic_or_hexagonal_stacking": "hhhhhhhchhhhhhh", "nearest_inequivalent_atoms": [{"element": "S", "height_ang": -5.36, "stacking": "hexagonal", "neighbours_ang": "1 Cd at 2.561, 3 Cd at 2.566", "bader_charge_e": -0.95}, {"element": "Cd", "height_ang": -4.6, "stacking": "hexagonal", "neighbours_ang": "1 S at 2.561, 3 S at 2.566", "bader_charge_e": 0.95}, {"element": "S", "height_ang": -2.04, "stacking": "hexagonal", "neighbours_ang": "4 Cd at 2.564", "bader_charge_e": -0.95}, {"element": "Cd", "height_ang": -1.29, "stacking": "cubic", "neighbours_ang": "4 S at 2.565", "bader_charge_e": 0.95}, {"element": "S", "height_ang": 1.28, "stacking": "cubic", "neighbours_ang": "4 Cd at 2.567", "bader_charge_e": -0.95}, {"element": "Cd", "height_ang": 2.04, "stacking": "hexagonal", "neighbours_ang": "1 S at 2.561, 3 S at 2.568", "bader_charge_e": 0.95}, {"element": "S", "height_ang": 4.6, "stacking": "hexagonal", "neighbours_ang": "1 Cd at 2.561, 3 Cd at 2.566", "bader_charge_e": -0.95}, {"element": "Cd", "height_ang": 5.36, "stacking": "hexagonal", "neighbours_ang": "1 S at 2.561, 3 S at 2.566", "bader_charge_e": 0.95}]}, "perfect_crystal_r2SCAN": {"space_group": "P6_3mc (186)", "unstrained_cell_to_which_the_indices_refer": {"a_ang": 4.164, "b_ang": 4.164, "c_ang": 6.765, "alpha": 90.0, "beta": 90.0, "gamma": 120.0}, "bulk_modulus_at_fixed_shape_and_sites_GPa": 60, "unstrained_gap_eV": 1.64, "stress_xx_yy_zz_GPa_tension_positive": [1.8, 1.8, 0.0], "atoms": [{"element": "S", "neighbours_ang": "4 Cd at 2.565", "bader_charge_e": -0.95}, {"element": "Cd", "neighbours_ang": "4 S at 2.565", "bader_charge_e": 0.95}]}, "structure_r2SCAN": {"space_group": "R3m (160)", "cell_ang": [[4.247, 0.0, 0.0], [2.124, 3.678, 0.0], [-2.124, 1.226, 49.763]], "atoms_ang": ["Cd 0.000 0.000 -0.006", "S 2.124 3.678 2.556", "Cd 2.124 1.226 3.311", "S 2.124 1.226 5.873", "Cd 2.124 3.678 6.629", "S 2.124 3.678 9.190", "Cd 2.124 1.226 9.946", "S 2.124 1.226 12.507", "Cd 2.124 3.678 13.263", "S 2.124 3.678 15.824", "Cd 2.124 1.226 16.580", "S 2.124 1.226 19.141", "Cd 2.124 3.678 19.897", "S 2.124 3.678 22.458", "Cd 2.124 1.226 23.212", "S 2.124 1.226 25.776", "Cd 0.000 2.452 26.538", "S 0.000 2.452 29.099", "Cd 2.124 1.226 29.855", "S 2.124 1.226 32.416", "Cd 0.000 2.452 33.172", "S 0.000 2.452 35.733", "Cd 2.124 1.226 36.489", "S 2.124 1.226 39.050", "Cd 0.000 2.452 39.806", "S 0.000 2.452 42.367", "Cd 2.124 1.226 43.123", "S 2.124 1.226 45.684", "Cd 0.000 2.452 46.440", "S 0.000 2.452 49.001"]}, "run_times": ["r²SCAN relaxation of the perfect crystal, in the DFT code (4 atoms): 13 s on 8 vCPUs (AMD EPYC).", "r²SCAN relaxation of a fault, with single points of it and of the perfect crystal, in the DFT code (30 atoms): 139 s on 16 vCPUs (AMD EPYC).", "HSE06 single points on r²SCAN's structures, in the DFT code (30 atoms): 699 s on 16 vCPUs (Intel Xeon).", "PBEsol search for the perfect crystal's volume, in the DFT code (4 atoms): 5 s on 8 vCPUs (AMD EPYC).", "PBEsol single points on r²SCAN's structures, in the DFT code (30 atoms): 53 s on 16 vCPUs (AMD EPYC 9755).", "LDA search for the perfect crystal's volume, in the DFT code (4 atoms): 4 s on 8 vCPUs (AMD EPYC).", "LDA single points on r²SCAN's structures, in the DFT code (30 atoms): 92 s on 16 vCPUs (Intel Xeon Platinum 8375C).", "TASK single points on r²SCAN's structures, in the DFT code (30 atoms): 210 s on 16 vCPUs (Intel Xeon 6975P-C)."]}